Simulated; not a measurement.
{"formula": "ZnS", "space_group": "F-43m", "property": "relaxed structure and ground state", "method": {"name": "PBE0", "program": "dft", "in_general": "The crystal is relaxed with density functional theory in a plane-wave PAW code, using PBE0, a hybrid functional with a quarter of exact exchange, with spin. DFT starts from a learned potential's guess (PET-MAD or PET-OMat) where that lies near the starting structure, and from the starting structure too where the guess goes far. A few collinear magnetic orders are tried wherever a moment survives, and the relaxation keeps the starting symmetry unless such an order lowers it. All this is at 0 K, for perfectly ordered crystals, without zero-point energy, spin–orbit coupling, a Hubbard U or long-range dispersion forces. Here r²SCAN relaxes each crystal first and searches its magnetic orders. PBE0 then relaxes it again on a coarser k-mesh, and its energy is corrected to the usual mesh by the change that r²SCAN shows between the two. In HSE06, where we tested it, that leaves an error of about 2 meV per atom in an insulator, and up to 20 in a metal. Where both functionals give a crystal no moments and a gap of over 0.15 eV, and r²SCAN shows that the coarser mesh displaces its structure, that is corrected in the same way."}, "structure": {"cell": {"a": 5.421}, "sites": [["Zn", "4a", 0, 0, 0], ["S", "4c", 0.25, 0.25, 0.25]], "relaxed_in": "PBE0", "starting_structure": "a measured one from the Crystallography Open Database", "before_relaxation": {"space_group": "F-43m", "cell": {"a": 5.409}, "sites": [["Zn", "4a", 0, 0, 0], ["S", "4c", 0.25, 0.25, 0.25]]}}, "values": {"volume_Å3_per_atom": 19.91, "density_g_per_cm3": 4.06, "formation_energy_eV_per_atom": -0.982, "band_gap_eV": 3.96, "least_direct_gap_eV": 3.96, "magnetic_order": "none"}, "measured": ["Measured at an unlisted temperature: a = 5.409 Å (Skinner, American Mineralogist 46, 1399, 1961; COD 9000107). The relaxed volume is 0.7% larger."], "notes_on_the_results": {"notes": ["Relaxed ZnS: space group F-43m, 2 atoms in the primitive cell, 19.91 Å³ per atom, 4.06 g/cm³", "Neighbours: Zn has 4 S at 2.35 Å [ZnS₄ tetrahedron]. S has 4 Zn at 2.35 Å. The shortest Zn–Zn distance is 3.83 Å.", "Formation energy: −0.982 eV per atom, from hcp Zn (space group P6_3/mmc) and orthorhombic S₈ (space group Fddd).", "Magnetism: no moments.", "r²SCAN had relaxed the crystal to 19.57 Å³ per atom.", "Band gap (PBE0): 3.96 eV, direct, at Γ. On this structure r²SCAN's gap is 2.62 eV, and direct."]}, "run_times": {"this_calculation": ["r²SCAN single point, 4 runs (2 atoms): from 1 s (5×5×5 k-mesh) to 2 s (1,024 k-points) on 4 vCPUs (Intel Xeon), summing to 7 s.", "r²SCAN relaxation (2 atoms, 6×6×6 k-mesh, 4 steps): 3 s on 4 vCPUs (Intel Xeon).", "PBE0 relaxation (2 atoms, 5×5×5 k-mesh, 4 steps): 9 s on 16 vCPUs (Intel Xeon).", "r²SCAN single point with band energies, 2 runs (2 atoms, 6×6×6 k-mesh): 2 s (bands at 2 k-points) and 5 s (bands at 68 k-points) on 4 vCPUs (Intel Xeon).", "PBE0 single point (2 atoms, 6×6×6 k-mesh): 3 s on 16 vCPUs (Intel Xeon).", "Together these used 4.3 vCPU-minutes."]}}